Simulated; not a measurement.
{"formula": "ZnIn2CrF6", "space_group": "I4/mmm", "property": "magnetic ordering temperature, exchange couplings and magnons", "method": {"name": "r²SCAN+U (U = 1 eV on Cr) fit to collinear orders' energies, with a classical Monte Carlo", "program": "The DFT code and UppASD 6.0.2", "known_error": "On oxides and fluorides with a U it was mostly too low, and came within a quarter of the measured ordering temperature for 7 of 9 in our first test but only 1 of 11 in a second, where it gave 0.1 to 2 times the measured one, and it was far too high for a ferromagnetic iodide."}, "notes": ["These values belong to the calculated collinear order, which may well not be the real one, and another order would have others.", "The couplings are from the energies of collinear orders, with the relaxed crystal held. 14 runs were made, in cells of up to 40 atoms. The k-meshes have 16 to 36 points.", "The Curie–Weiss temperature is much rougher than an ordering temperature, and can have the wrong sign where couplings compete.", "A coupling's neighbours are the number of such pairs that an atom of its first site has, on average.", "With the same couplings, quantum spins S would have mean-field and Curie–Weiss temperatures (S + 1)/S times as large as these classical ones.", "With a U the couplings and magnons may still be too strong. Classical spins order too low, which can hide that in the temperature.", "The remaining notes are on the crystal's structure and ground state.", "In our tests on five chlorides and bromides, the gap in r²SCAN with a U was up to 1.5 eV too narrow. We have tested no fluoride, whose gap may be several eV too narrow.", "r²SCAN+U can choose the wrong magnetic order, or give one to a crystal that really has none."], "caution": "Some of these results are doubtful; see the notes after them.", "values": {"curie_temperature_K": 1.8, "mean_field_temperature_K": 2.7, "curie_weiss_temperature_K": 2.7, "model_keeps_the_order": true, "magnon_bandwidth_meV": 0.61, "spin_wave_stiffness_meV_Å2": 1.2, "exchange_stiffness_pJ_per_m": 0.01, "mean_spins_with_what_they_induce_μB": {"Cr": 4.0}, "chief_couplings": [{"pair": "Cr–Cr", "distance_Å": 5.75, "neighbours": 4, "J_meV": 0.08}, {"pair": "Cr–Cr", "distance_Å": 6.03, "neighbours": 8, "J_meV": 0.07}, {"pair": "Cr–Cr", "distance_Å": 8.13, "neighbours": 4, "J_meV": -0.05}]}, "structure": {"cell": {"a": 5.75, "c": 8.913}, "sites": [["Zn", "2a", 0, 0, 0], ["In", "4d", 0, 0.5, 0.25], ["Cr", "2b", 0, 0, 0.5], ["F", "4e", 0, 0, 0.222], ["F", "8h", 0.2554, 0.2554, 0]], "relaxed_in": "r²SCAN+U (U = 1 eV on Cr)", "starting_structure": "a calculated one from the Alexandria database"}, "ground_state": {"method": "r²SCAN+U", "program": "dft", "energy_above_hull_meV_per_atom": 99, "magnetic_order": "ferromagnetic", "kind_of_order_is_decided_in_this_method": false}, "notes_on_the_results": {"notes": ["They are fitted to E = −Σ J e·e over pairs of unit vectors, so a positive J favours parallel spins. There are 4 couplings, out to 8.9 Å, which take in those of longer bonds. Of the couplings, 1 is too small to tell from none, and taken as none. The fit misses the energies by 0.03 meV per spin, where those energies span 0.64 meV per spin. So large a misfit could hide weak couplings that matter, so the results are rough.", "All of one atom's couplings add up to: Cr +0.68 meV.", "In the model this order is stable against every small turn, so no spiral, canting or other order lies lower.", "The magnons are from linear spin-wave theory without anisotropy. Their stiffness is the geometric mean of three principal values that run from 0.73 to 2.9 meV Å².", "The remaining notes are on the crystal's structure and ground state.", "The magnetic order is undecided, since the lowest states are too close to rank with confidence.", "The gap depends on the order: in r²SCAN+U and on the same k-points, another state, with opposed spins and no net moment, has a gap that is 0.15 eV wider."]}, "run_times": {"this_property": ["r²SCAN+U single point, 10 runs (spin-polarised): from 16 s (20 atoms, 36 k-points) to 43 s (40 atoms, 16 k-points) on 4 vCPUs (AMD EPYC), summing to 4.4 min.", "r²SCAN+U single point, 4 runs (40 atoms, 16 k-points, spin-polarised): 13 to 24 s each on 16 vCPUs (AMD EPYC), summing to 77 s.", "UppASD, classical Heisenberg Monte Carlo temperature scan with the model's ground state and spin waves (1 spin and 8 couplings per cell, supercells of some thousands of spins): 45 s on 16 vCPUs (AMD EPYC).", "Together these used 50 vCPU-minutes."]}}